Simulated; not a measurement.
{"formula": "GdNiSi2", "space_group": "Cmcm", "property": "plasma frequency and Fermi velocity", "method": {"name": "r²SCAN", "program": "The DFT code and BoltzTraP2 26.3.1", "known_error": "In our tests on 28 metals, its plasma frequencies missed the measured ones by 13% in the median and were mostly too high, most of all in the magnets Fe and FeSn, at 1.7 and 2.6 times the measured."}, "notes": ["BoltzTraP2 interpolated the bands from 643 irreducible k-points. The sums over the Fermi surface are at 300 K, without spin–orbit coupling. The plasma frequency is Drude's, unscreened. All electrons are taken to have one mean free path λ, which isn't calculated. Correlations that make electrons heavier are left out.", "These are the figures of the magnetic order that is given, and can change much with that order.", "The remaining notes are on the crystal's structure and ground state.", "r²SCAN can choose the wrong magnetic order in a metal."], "values": {"plasma_frequency_eV": 4.51, "rms_fermi_velocity_1e5_m_per_s": 6.0, "resistivity_times_mean_free_path_1e-16_ohm_m2": 15.4, "lowest_plasma_frequency_eV": 3.49, "highest_plasma_frequency_eV": 5.03, "resistivity_times_mean_free_path_along_best_axis_1e-16_ohm_m2": 12.6, "resistivity_times_mean_free_path_along_worst_axis_1e-16_ohm_m2": 24.0}, "structure": {"cell": {"a": 4.036, "b": 16.328, "c": 3.978}, "sites": [["Gd", "4c", 0, 0.1064, 0.25], ["Ni", "4c", 0, 0.3208, 0.25], ["Si", "4c", 0, 0.4594, 0.25], ["Si", "4c", 0, 0.7502, 0.25]], "relaxed_in": "r²SCAN", "starting_structure": "a calculated one from the Materials Project"}, "ground_state": {"method": "r²SCAN", "program": "dft", "energy_above_hull_meV_per_atom": 0, "magnetic_order": "antiferromagnetic"}, "notes_on_the_results": {"notes": ["The plasma frequency is 5.03 eV along c, 4.86 along a and 3.49 along b, with a root mean square of 4.51. On their own k-mesh, these sums have 0.35 states per eV and atom at the Fermi level.", "The resistivity times λ is 12.6 × 10⁻¹⁶ Ω m² along c, 13.5 along a and 24.0 along b, with a harmonic mean of 15.4."]}, "run_times": {"this_property": ["r²SCAN single point with band energies, 5 runs (8 atoms, 672 k-points, spin-polarised): from 25 s (bands at 102 k-points) to 61 s (bands at 320 k-points) on 16 vCPUs, summing to 3.1 min.", "BoltzTraP2, band interpolation and Boltzmann transport, 3 runs (8 atoms, 10 bands): from 8 s (102 irreducible k-points) to 13 s (643 irreducible k-points) on 4 vCPUs (AMD EPYC), summing to 33 s.", "Together these used 52 vCPU-minutes."]}}